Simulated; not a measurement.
{"formula": "MnSeF", "space_group": "P3m1", "property": "magnetic moments under pressure", "method": {"name": "r²SCAN+rVV10, from cells of slightly less and more volume with the shape and atoms relaxed, at 0 K", "program": "dft", "known_error": "In our tests of r²SCAN on three strongly magnetic metals, the net moment's fall with pressure was within 12% of the measured one in two of them, but three times too small in YFe₂, and in 29 crystals whose d ln m/d ln V was 1 or more, another meta-GGA found no magnetic order in half, and typically differed by a factor of two in the rest."}, "notes": ["Its molecules, chains or layers are only weakly bound to one another, so the modulus, and any slope per GPa, is rough.", "The remaining notes are on the crystal's structure and ground state.", "Without a U, r²SCAN+rVV10 can turn an insulating oxide or halide with moments into a metal.", "r²SCAN+rVV10 can give a metal moments that are too large, or that the real one lacks, and can choose the wrong order.", "r²SCAN's large moments on Mn made several metals' volumes over 5% too large in our tests."], "caution": "The crystal's structure or ground state is in some doubt; see the notes after the results.", "values": {"log_moment_slope_with_log_volume": 0.12, "hydrostatic_bulk_modulus_GPa": 29.6}, "structure": {"cell": {"a": 3.376, "c": 5.306}, "sites": [["Mn", "1a", 0, 0, 0], ["Se", "1b", "1/3", "2/3", 0.2966], ["F", "1c", "2/3", "1/3", 0.8244]], "relaxed_in": "r²SCAN+rVV10", "starting_structure": "a calculated one from the Alexandria database"}, "ground_state": {"method": "r²SCAN+rVV10", "program": "dft", "energy_above_hull_meV_per_atom": 226, "magnetic_order": "ferromagnetic", "kind_of_order_is_decided_in_this_method": false}, "notes_on_the_results": {"notes": ["With 2% less and more volume (steps of 0.02 in ln V), and the shape and atoms relaxed, in the same magnetic order, the pressure changes by +0.65 and −0.53 GPa, which is a bulk modulus of 29.6 GPa. Each 1% of volume changes a by 0.10% and c by 0.80%.", "The integral of the spin density's size, which is 1.59 μB per atom, changes by −0.25% when squeezed and by +0.22% when stretched, so d ln m/d ln V is 0.12. The net moment doesn't change.", "The remaining notes are on the crystal's structure and ground state.", "The magnetic order is undecided, since the lowest states are too close to rank with confidence.", "The Mn ions lie on a symmetry axis and, by a rough count from the net moment, may have their d level partly filled, and no run started from a Jahn–Teller distortion that alternates from ion to ion. So r²SCAN+rVV10 could have missed a gap that needs such a distortion, or an order of the orbitals or charges."]}, "run_times": {"this_property": ["r²SCAN+rVV10 relaxation in a fixed cell, 5 runs (3 atoms, 5,200 k-points, spin-polarised): from 18 s (1 step) to 36 s (4 steps) on 16 vCPUs (AMD EPYC), summing to 2.2 min."]}}